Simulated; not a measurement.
{"series": "recombinative desorption, as the site's atoms change (reaction: Cl* + H* → HCl(g); crystal: Si; face: (111)-2×2 with adatoms; cover of the other sites: none; site: an adatom and the nearest rest atom)", "what_changes": "the site's atoms", "about": "These values are gathered from the members' own records, and the series may have further members that aren't given here. A pair of members is compared in the methods that have both. The methods disagree on it if two put it in opposite orders, each by more than any stated margin, and it's otherwise too close to tell if one is within that margin. Signs are counted likewise. A percentage is null where the mean size is within the margin. Agreement between methods doesn't show that they're right.", "quantities": [{"quantity": "the barrier from the lowest earlier minimum on the surface to the saddle, in eV", "methods_and_checks": ["Plane-wave PAW DFT on slabs in the DFT code, with no zero-point terms. A learned potential proposed the structures, r²SCAN+rVV10 converged them, and any other method is a single point on those. This sort of step missed our check against measurements. Against 6 measured barriers to the desorption of H₂ from Si, Ge and diamond, and of HCl and HBr from Ge, with zero-point terms added and the lowest of our mechanisms for each, r²SCAN+rVV10 was off by 0.33 eV on average (15% of their mean size), and too high in 4. On the same structures the error was 0.34 eV (15%) in HSE06-D3(BJ), 0.43 eV (19%) in rev-vdW-DF2, 0.49 eV (21%) in RPBE. Of 8 differences over 0.3 eV between those cases, r²SCAN+rVV10 had the right sign in 8, and was off by 0.63 eV (39%) on average. Most of the references rest on desorption peaks with an assumed prefactor, and are uncertain by about 15%. The largest misses, on diamond, are each for one mechanism. RPBE has no dispersion term, so can put a state that dispersion binds, as it does a large adsorbed molecule, far too high. The methods' agreement is therefore also counted without it."], "members": [{"member": "at an adatom and the nearest rest atom (Ge–Cl and Ge–H)", "note": "The program warned of one of its states in HSE06-D3(BJ).", "r²SCAN+rVV10": 1.73, "HSE06-D3(BJ)": 1.84, "rev-vdW-DF2": 1.69, "RPBE": 1.79}, {"member": "at an adatom and the nearest rest atom (Si–Cl and Ge–H)", "r²SCAN+rVV10": 1.95, "HSE06-D3(BJ)": 2.07, "rev-vdW-DF2": 1.68, "RPBE": 1.81}, {"member": "at an adatom and the nearest rest atom (Si–Cl and Si–H)", "note": "The path rises with no saddle."}], "agreement": {"margin": 0.03, "all methods but RPBE": {"on_each_member's_sign": {"agree": 2, "disagree": 0}, "on_each_pair's_order": {"agree": 0, "disagree": 0, "too_close_to_tell": 1}}, "all methods": {"on_each_member's_sign": {"agree": 2, "disagree": 0}, "on_each_pair's_order": {"agree": 0, "disagree": 0, "too_close_to_tell": 1}}, "HSE06-D3(BJ) against r²SCAN+rVV10": {"on_each_member's_sign": {"agree": 2, "disagree": 0}, "on_each_pair's_order": {"agree": 1, "disagree": 0}, "mean_difference": 0.115, "mean_absolute_difference_as_percent_of_the_mean_size": 6.3, "mean_absolute_difference_in_changes_between_members_as_percent_of_their_mean_size": 4.5}, "rev-vdW-DF2 against r²SCAN+rVV10": {"on_each_member's_sign": {"agree": 2, "disagree": 0}, "on_each_pair's_order": {"agree": 0, "disagree": 0, "too_close_to_tell": 1}, "mean_difference": -0.155, "mean_absolute_difference_as_percent_of_the_mean_size": 8.4, "mean_absolute_difference_in_changes_between_members_as_percent_of_their_mean_size": 104.5}, "RPBE against r²SCAN+rVV10": {"on_each_member's_sign": {"agree": 2, "disagree": 0}, "on_each_pair's_order": {"agree": 0, "disagree": 0, "too_close_to_tell": 1}, "mean_difference": -0.04, "mean_absolute_difference_as_percent_of_the_mean_size": 5.4, "mean_absolute_difference_in_changes_between_members_as_percent_of_their_mean_size": 90.9}}}, {"quantity": "the largest rise on the whole way from the reactants to the products, any desorption included, in eV", "methods_and_checks": ["Plane-wave PAW DFT on slabs in the DFT code, with no zero-point terms. A learned potential proposed the structures, r²SCAN+rVV10 converged them, and any other method is a single point on those. This sort of step missed our check against measurements. Against 6 measured barriers to the desorption of H₂ from Si, Ge and diamond, and of HCl and HBr from Ge, with zero-point terms added and the lowest of our mechanisms for each, r²SCAN+rVV10 was off by 0.33 eV on average (15% of their mean size), and too high in 4. On the same structures the error was 0.34 eV (15%) in HSE06-D3(BJ), 0.43 eV (19%) in rev-vdW-DF2, 0.49 eV (21%) in RPBE. Of 8 differences over 0.3 eV between those cases, r²SCAN+rVV10 had the right sign in 8, and was off by 0.63 eV (39%) on average. Most of the references rest on desorption peaks with an assumed prefactor, and are uncertain by about 15%. The largest misses, on diamond, are each for one mechanism. RPBE has no dispersion term, so can put a state that dispersion binds, as it does a large adsorbed molecule, far too high. The methods' agreement is therefore also counted without it."], "members": [{"member": "at an adatom and the nearest rest atom (Ge–Cl and Ge–H)", "note": "The program warned of one of its states in HSE06-D3(BJ).", "r²SCAN+rVV10": 1.73, "HSE06-D3(BJ)": 1.84, "rev-vdW-DF2": 1.69, "RPBE": 1.79}, {"member": "at an adatom and the nearest rest atom (Si–Cl and Ge–H)", "r²SCAN+rVV10": 2.22, "HSE06-D3(BJ)": 2.3, "rev-vdW-DF2": 1.92, "RPBE": 1.81}, {"member": "at an adatom and the nearest rest atom (Si–Cl and Si–H)", "note": "No saddle was found.", "r²SCAN+rVV10": 2.68, "HSE06-D3(BJ)": 2.73, "rev-vdW-DF2": 2.42, "RPBE": 2.23}], "agreement": {"margin": 0.03, "all methods but RPBE": {"on_each_member's_sign": {"agree": 3, "disagree": 0}, "on_each_pair's_order": {"agree": 3, "disagree": 0}}, "all methods": {"on_each_member's_sign": {"agree": 3, "disagree": 0}, "on_each_pair's_order": {"agree": 2, "disagree": 0, "too_close_to_tell": 1}}, "HSE06-D3(BJ) against r²SCAN+rVV10": {"on_each_member's_sign": {"agree": 3, "disagree": 0}, "on_each_pair's_order": {"agree": 3, "disagree": 0}, "mean_difference": 0.08, "mean_absolute_difference_as_percent_of_the_mean_size": 3.6, "mean_absolute_difference_in_changes_between_members_as_percent_of_their_mean_size": 6.3}, "rev-vdW-DF2 against r²SCAN+rVV10": {"on_each_member's_sign": {"agree": 3, "disagree": 0}, "on_each_pair's_order": {"agree": 3, "disagree": 0}, "mean_difference": -0.2, "mean_absolute_difference_as_percent_of_the_mean_size": 9.0, "mean_absolute_difference_in_changes_between_members_as_percent_of_their_mean_size": 27.4}, "RPBE against r²SCAN+rVV10": {"on_each_member's_sign": {"agree": 3, "disagree": 0}, "on_each_pair's_order": {"agree": 2, "disagree": 0, "too_close_to_tell": 1}, "mean_difference": -0.267, "mean_absolute_difference_as_percent_of_the_mean_size": 13.9, "mean_absolute_difference_in_changes_between_members_as_percent_of_their_mean_size": 53.7}}}, {"quantity": "the reaction energy, in eV", "methods_and_checks": ["Plane-wave PAW DFT on slabs in the DFT code, with no zero-point terms. A learned potential proposed the structures, r²SCAN+rVV10 converged them, and any other method is a single point on those. This sort of step missed our check against measurements. Against 6 measured barriers to the desorption of H₂ from Si, Ge and diamond, and of HCl and HBr from Ge, with zero-point terms added and the lowest of our mechanisms for each, r²SCAN+rVV10 was off by 0.33 eV on average (15% of their mean size), and too high in 4. On the same structures the error was 0.34 eV (15%) in HSE06-D3(BJ), 0.43 eV (19%) in rev-vdW-DF2, 0.49 eV (21%) in RPBE. Of 8 differences over 0.3 eV between those cases, r²SCAN+rVV10 had the right sign in 8, and was off by 0.63 eV (39%) on average. Most of the references rest on desorption peaks with an assumed prefactor, and are uncertain by about 15%. The largest misses, on diamond, are each for one mechanism. RPBE has no dispersion term, so can put a state that dispersion binds, as it does a large adsorbed molecule, far too high. The methods' agreement is therefore also counted without it."], "members": [{"member": "at an adatom and the nearest rest atom (Ge–Cl and Ge–H)", "r²SCAN+rVV10": 1.65, "HSE06-D3(BJ)": 1.71, "rev-vdW-DF2": 1.37, "RPBE": 1.2}, {"member": "at an adatom and the nearest rest atom (Si–Cl and Ge–H)", "r²SCAN+rVV10": 2.22, "HSE06-D3(BJ)": 2.3, "rev-vdW-DF2": 1.92, "RPBE": 1.72}, {"member": "at an adatom and the nearest rest atom (Si–Cl and Si–H)", "r²SCAN+rVV10": 2.68, "HSE06-D3(BJ)": 2.73, "rev-vdW-DF2": 2.42, "RPBE": 2.23}], "agreement": {"margin": 0.03, "all methods but RPBE": {"on_each_member's_sign": {"agree": 3, "disagree": 0}, "on_each_pair's_order": {"agree": 3, "disagree": 0}}, "all methods": {"on_each_member's_sign": {"agree": 3, "disagree": 0}, "on_each_pair's_order": {"agree": 3, "disagree": 0}}, "HSE06-D3(BJ) against r²SCAN+rVV10": {"on_each_member's_sign": {"agree": 3, "disagree": 0}, "on_each_pair's_order": {"agree": 3, "disagree": 0}, "mean_difference": 0.0633, "mean_absolute_difference_as_percent_of_the_mean_size": 2.9, "mean_absolute_difference_in_changes_between_members_as_percent_of_their_mean_size": 2.9}, "rev-vdW-DF2 against r²SCAN+rVV10": {"on_each_member's_sign": {"agree": 3, "disagree": 0}, "on_each_pair's_order": {"agree": 3, "disagree": 0}, "mean_difference": -0.28, "mean_absolute_difference_as_percent_of_the_mean_size": 12.8, "mean_absolute_difference_in_changes_between_members_as_percent_of_their_mean_size": 3.9}, "RPBE against r²SCAN+rVV10": {"on_each_member's_sign": {"agree": 3, "disagree": 0}, "on_each_pair's_order": {"agree": 3, "disagree": 0}, "mean_difference": -0.467, "mean_absolute_difference_as_percent_of_the_mean_size": 21.4, "mean_absolute_difference_in_changes_between_members_as_percent_of_their_mean_size": 4.9}}}]}